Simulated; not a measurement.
{"formula": "Gd2Ir3Al9", "space_group": "Cmcm", "property": "Mössbauer parameters", "of": {"nucleus": "193Ir"}, "method": {"name": "r²SCAN", "program": "dft", "known_error": "These runs use the DFT code's usual PAW data, as the ground state did."}, "notes": ["The hyperfine field rests on the calculated magnetic order, leaves out its orbital and dipolar parts, which can be as large, and isn't given as a value. It has hardly been tested at this nucleus, and may be several times off.", "Spin–orbit coupling is left out, which can move the gradients at and beside Gd and Ir. In our tests it moved some heavy elements' by next to nothing, and Bi's in Bi₂Se₃ by over half.", "The gradients are those of the magnetic state, whose order, uneven filling of the orbitals or slight distortion can give a site a gradient or an asymmetry that the structure's symmetry forbids.", "The remaining notes are on the crystal's structure and ground state.", "r²SCAN can choose the wrong magnetic order in a metal."], "caution": "Some of these results are doubtful; see the notes after them.", "values": {"sites": {"Ir1": {"isomer_shift_mm_per_s": 0.37, "quadrupole_splitting_mm_per_s": -0.62, "Vzz_1e21_V_per_m2": -3.86, "asymmetry": 0.51, "Vzz_axis": "towards a neighbouring Al", "contact_hyperfine_field_T": null}, "Ir2": {"isomer_shift_mm_per_s": 0.41, "quadrupole_splitting_mm_per_s": 0.35, "Vzz_1e21_V_per_m2": 2.21, "asymmetry": 0.28, "Vzz_axis": "at 46° to its shortest bond (to Al)", "contact_hyperfine_field_T": null}}, "mean_isomer_shift_mm_per_s": 0.4}, "structure": {"cell": {"a": 13.003, "b": 7.588, "c": 9.464}, "sites": [["Gd", "8g", 0.1618, 0.167, 0.25], ["Ir", "4a", 0, 0, 0], ["Ir", "8e", 0.3283, 0, 0], ["Al", "4c", 0, 0.8699, 0.25], ["Al", "8f", 0, 0.3337, 0.0473], ["Al", "8g", 0.1042, 0.5565, 0.25], ["Al", "16h", 0.1668, 0.1685, 0.5734]], "relaxed_in": "r²SCAN", "starting_structure": "a calculated one from the Materials Project"}, "ground_state": {"method": "r²SCAN", "program": "dft", "energy_above_hull_meV_per_atom": 0, "magnetic_order": "antiferromagnetic", "kind_of_order_is_decided_in_this_method": false}, "notes_on_the_results": {"notes": ["The parameters are for atoms at rest. Velocities are for the γ ray of 73 keV. The splitting has the sign of eQVzz, for the ground level's tabulated quadrupole moment Q of +751 mb (Stone, IAEA, INDC(NDS)-0833, 2021). A site's number counts its element's sites in the structure's order.", "At Ir1, a coarser mesh of k-points changes the quadrupole splitting by 0.04 mm/s.", "At Ir1 the calculation gives a contact hyperfine field of size 25.8 T.", "At Ir2, a coarser mesh of k-points changes the quadrupole splitting by 0.05 mm/s.", "At Ir2 the calculation gives a contact hyperfine field of size 1.8 T.", "By Löwdin's projections in the DFT code, Ir1's d orbitals hold 8.15 electrons, and dxy + dx²−y² − (dxz + dyz)/2 − dz² is −0.02, with z along the axis of Vzz; Ir2's d orbitals hold 8.16 electrons, and dxy + dx²−y² − (dxz + dyz)/2 − dz² is 0.00, with z along the axis of Vzz. These counts move charge from anions to cations, so they compare only between sites with like neighbours, and to about 0.03 electron. A positive imbalance makes Vzz more positive, but uneven p orbitals, which aren't counted, often outweigh it.", "The isomer shift is against Ir metal, from the density at the nucleus by a straight line that is fitted to the measured shifts of 7 sites. So few sites make the known error itself unsure, and five of them are complex ions, which we calculated in salts of our own choice.", "The remaining notes are on the crystal's structure and ground state.", "The magnetic order is undecided, since the lowest states are too close to rank with confidence."]}, "run_times": {"this_property": ["r²SCAN single point with electric field gradients (56 atoms, 120 k-points, spin-polarised): 1.7 min on 16 vCPUs (Intel Xeon).", "r²SCAN single point with electric field gradients on a coarser k-mesh as a check (56 atoms, 72 k-points, spin-polarised): 85 s on 16 vCPUs (Intel Xeon).", "r²SCAN single point (56 atoms, 96 k-points, spin-polarised): 3.3 min on 16 vCPUs (AMD EPYC).", "Together these used 1.7 vCPU-hours."]}}